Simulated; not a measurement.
{"series": "Sn in place of Au at the dislocations of Au", "what_changes": "the dislocation", "about": "These values are gathered from the members' own records, and the series may have further members that aren't given here. A pair of members is compared in the methods that have both. The methods disagree on it if two put it in opposite orders, each by more than any stated margin, and it's otherwise too close to tell if one is within that margin. Signs are counted likewise. A percentage is null where the mean size is within the margin. Agreement between methods doesn't show that they're right.", "quantities": [{"quantity": "the binding energy at the best place found, in eV (positive for attraction)", "methods_and_checks": ["Plane-wave PAW DFT, on periodic arrays of dislocations 1 to 4 nm apart. PBEsol relaxed the structures, or RPBE those of Fe, Co and Ni, and the other methods are single points. This kind of calculation narrowly missed its check against measurements. r²SCAN gave 9 of 13 bindings within a factor of 1.5 (median error 18%), while H in Al, N in Fe, O in Ta and Ag in Al were 36 to 70% too weak. Differences between like cases had 13 of 16 signs right, but a median error of 53%, where 50% was allowed. That covers only the hosts Al, Fe, Ni, Cu, Ag, Ta and W."], "members": [{"member": "1/2⟨110⟩ 60° dislocation", "note": "Its record lists doubts."}, {"member": "1/2⟨110⟩ edge dislocation", "note": "Its record lists doubts.", "r²SCAN": 0.3}]}]}